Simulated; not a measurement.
{"formula": "TiNiGa", "space_group": "P-6m2", "property": "electric field gradients and quadrupole couplings", "method": {"name": "r²SCAN", "program": "our DFT code", "known_error": "In our tests on 74 crystals, none a known magnet or with a U, 83 quadrupole couplings lay typically 10% from the measured ones, but small ones can be far off, and in four salts with nearly degenerate d orbitals Fe's Mössbauer splittings were mostly 1.6 to 3 times too large."}, "notes": ["The gradients are for atoms at rest. Vzz is the tensor's principal value of largest size. A coupling is the size of eQVzz/h, for the isotope's tabulated quadrupole moment Q (Stone, IAEA, INDC(NDS)-0833, 2021).", "The gradient at Ni is less sure than the known error says. In our repeats of gradients over 0.3 × 10²¹ V/m² that passed our other checks, our DFT code's and VASP's sizes differed by over a quarter at 17 of 48 sites of Ni and 12 of 44 of Ir, against 4% of all others.", "The gradients are those of the magnetic state, whose order, uneven filling of the orbitals or slight distortion can give a site a gradient or an asymmetry that the structure's symmetry forbids. Where it makes a site's atoms differ, the largest is given. An NQR line leaves out the hyperfine field of that order, which would split it.", "The remaining notes are on the crystal's structure and ground state.", "r²SCAN can give a metal moments that are too large, or that the real one lacks, and can choose the wrong order."], "caution": "Some of these results are doubtful; see the notes after them.", "structure": {"cell": {"a": 4.119, "c": 2.811}, "sites": [["Ti", "1a", 0, 0, 0], ["Ni", "1d", "1/3", "2/3", 0.5], ["Ga", "1f", "2/3", "1/3", 0.5]], "relaxed_in": "r²SCAN", "starting_structure": "a calculated one from the Alexandria database"}, "values": {"sites": {"Ti": {"Vzz_1e21_V_per_m2": -4.68, "asymmetry": 0.0, "isotope": "49Ti", "quadrupole_coupling_size_MHz": 27.9, "highest_NQR_line_MHz": 5.99}, "Ni": {"Vzz_1e21_V_per_m2": 5.34, "asymmetry": 0.0, "isotope": "61Ni", "quadrupole_coupling_size_MHz": 20.9, "highest_NQR_line_MHz": 10.5}, "Ga": {"Vzz_1e21_V_per_m2": 11.9, "asymmetry": 0.0, "Vzz_axis": "along c", "isotope": "69Ga", "quadrupole_coupling_size_MHz": 49.3, "highest_NQR_line_MHz": 24.6}}}, "ground_state": {"method": "r²SCAN", "program": "our DFT code", "energy_above_hull_meV_per_atom": 69, "magnetic_order": "ferromagnetic"}, "notes_on_the_results": {"notes": ["By Löwdin's projections, Ga's p orbital along the axis of Vzz holds 0.75 electrons, and the two across it 1.02 each on average. These counts move charge from anions to cations, so they compare only between sites with like neighbours, and to about 0.03 electron. In our tests such counts followed large changes of a gradient, but not always those of about 10%.", "At Ti and Ni, a coarser mesh of k-points may change the gradient by up to a quarter, or by 0.04 × 10²¹ V/m² where it is small.", "The remaining notes are on the crystal's structure and ground state.", "The crystal lies 69 meV per atom above another structure of this formula, a measured one (COD 1522447) in space group P-62m."]}, "run_times": {"this_property": ["Our DFT code, r²SCAN single point with electric field gradients (3 atoms, 29,160 k-points, spin-polarised): 2.0 min on 16 vCPUs (Intel Xeon).", "Our DFT code, r²SCAN single point with electric field gradients (3 atoms, 11,600 k-points, spin-polarised): 3.2 min on 4 vCPUs (Intel Xeon).", "Our DFT code, r²SCAN single point (3 atoms, 6,144 k-points, spin-polarised): 2.3 min on 4 vCPUs (Intel Xeon).", "Together these used 54 vCPU-minutes."]}}